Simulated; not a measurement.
{"formula": "Mg2HfRh4Sn", "space_group": "P4/mmm", "property": "relaxed structure and formation energy", "method": {"name": "r²SCAN", "program": "dft", "known_error": "On alloys and other crystals with few anions or none in our tests, it missed measured formation enthalpies by 0.05 eV per atom and volumes by 1.5% on average. Its competing phases and elements may have used one too. Put on one zero, their energies agreed within 0.13 meV per atom in nine of ten, but about one magnetic run in fifty ended in another state."}, "notes": ["A learned potential took the relaxation's first steps, and DFT finished it. No distortion of lower symmetry was looked for, except any that an order of spins or orbitals brings, so the crystal may be unstable against one.", "The values with spin–orbit coupling rest on a further run, with no atom moved. All the others leave it out.", "The hull is built from a list of measured and predicted phases of these elements, in the same method. Most of those were relaxed by a learned potential and then loosely by DFT, which in a few left the potential's cell as it was.", "In our tests the cohesive energies of 22 transition metals missed by 0.4 eV per atom on average, and a compound carries its elements' errors in proportion.", "The states at the Fermi level are averaged over about 0.1 eV.", "A label such as Mg1 counts that element's sites, in the structure's order.", "Our list of phases has no other structure of this formula, so none was compared.", "r²SCAN puts grey tin, the reference for Sn, about 0.1 eV per atom too far below white tin, the metal (against the real difference in Mehl et al., arXiv:2010.07168). So a metal's formation energy can be about 0.1 eV too high for each Sn atom, as our fit to measured intermetallics also finds, with a wide scatter. That changes its energy above the hull only where elemental Sn is a competing phase."], "structure": {"cell": {"a": 4.416, "c": 6.423}, "sites": [["Mg", "1a", 0, 0, 0], ["Mg", "1d", 0.5, 0.5, 0.5], ["Hf", "1b", 0, 0, 0.5], ["Rh", "4i", 0, 0.5, 0.2494], ["Sn", "1c", 0.5, 0.5, 0]], "relaxed_in": "r²SCAN", "before_relaxation": {"source": "a calculated one from the Open Quantum Materials Database", "space_group": "P4/mmm", "cell": {"a": 4.421, "c": 6.535}, "sites": [["Mg", "1a", 0, 0, 0], ["Mg", "1d", 0.5, 0.5, 0.5], ["Hf", "1b", 0, 0, 0.5], ["Rh", "4i", 0, 0.5, 0.2509], ["Sn", "1c", 0.5, 0.5, 0]]}}, "values": {"formation_energy_eV_per_atom": -0.806, "energy_above_hull_meV_per_atom": 0, "cohesive_energy_eV_per_atom": 5.16, "band_gap_eV": 0.0, "states_at_fermi_level_per_eV_per_atom": 0.26, "unenhanced_sommerfeld_coefficient_mJ_per_K2_per_mol_of_atoms": 0.62, "density_g_per_cm3": 10.04, "volume_Å3_per_atom": 15.66, "magnetic_order": "none", "formation_energy_with_spin_orbit_eV_per_atom": -0.804, "band_gap_with_spin_orbit_eV": 0.0, "states_at_fermi_level_with_spin_orbit_per_eV_per_atom": 0.26, "dimensions_of_bonding": 3, "is_polar": false, "nearest_neighbours_Å": {"Hf–Rh": 2.73, "Mg–Rh": 2.73, "Rh–Sn": 2.73}, "neighbours": {"Mg1": "8 Rh at 2.73 Å, 4 Sn at 3.12 Å and 2 Hf at 3.21 Å", "Mg2": "8 Rh at 2.73 Å, 4 Hf at 3.12 Å and 2 Sn at 3.21 Å", "Hf": "8 Rh at 2.73 Å and 6 Mg (4 at 3.12 and 2 at 3.21 Å)", "Rh": "4 Mg at 2.73 Å, 2 Sn at 2.73 Å, 2 Hf at 2.73 Å and 6 Rh (4 at 3.12, 1 at 3.20 and 1 at 3.22 Å)", "Sn": "8 Rh at 2.73 Å and 6 Mg (4 at 3.12 and 2 at 3.21 Å)"}, "lowest_mixture_of_other_formulas": [{"formula": "MgHfRh2", "space_group": "Fm-3m", "share_of_atoms": 0.5, "formation_energy_eV_per_atom": -0.906, "structure_is_from": "the Materials Project"}, {"formula": "MgRh2Sn", "space_group": "Fm-3m", "share_of_atoms": 0.5, "formation_energy_eV_per_atom": -0.668, "structure_is_from": "the Materials Project"}], "energy_above_that_mixture_meV_per_atom": -18}, "notes_on_the_results": {"notes": ["The formation energy is relative to hcp Mg, hcp Hf, fcc Rh and grey Sn.", "The relaxed crystal is itself among the listed phases, one from OQMD.", "No lower state came from starting with parallel spins.", "Its electrons could fill whole bands, but these overlap the next by at least 0.86 eV."]}, "run_times": {"relaxation_and_ground_state": ["The learned potential PET-MAD, first guess at the structure, which DFT may not use (8 atoms): 11 s on 4 vCPUs (Intel Xeon).", "r²SCAN single point, 5 runs (8 atoms): from 8 s (72 k-points, spin-polarised) to 17 s (256 k-points, spin-polarised, light settings) on 4 vCPUs (AMD EPYC), summing to 68 s.", "r²SCAN relaxation (8 atoms, 294 k-points, 5 steps): 17 s on 4 vCPUs (AMD EPYC).", "r²SCAN relaxation (8 atoms, 720 k-points, 4 steps): 12 s on 16 vCPUs (AMD EPYC).", "r²SCAN single point with band energies (8 atoms, 384 k-points, bands at 179 k-points): 26 s on 4 vCPUs (AMD EPYC).", "r²SCAN single point with density of states (8 atoms, 245 k-points, 1,960-point k-mesh for the density of states): 13 s on 4 vCPUs (AMD EPYC).", "r²SCAN+SOC single point with density of states (8 atoms, 245 k-points, 1,960-point k-mesh for the density of states): 23 s on 16 vCPUs (AMD EPYC).", "Together these used 18 vCPU-minutes."]}}